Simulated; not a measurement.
{"material": "amorphous SiO₂/largely crystalline HfO₂ with an oxide layer of 75% Nb and 25% Be", "family": "dipole layers between amorphous silica and largely crystalline hafnia", "design": {"dopant": "Nb", "codopant": "Be", "share": 25}, "added_cations_1e14_per_cm2": {"Be": 1.81, "Nb": 5.44}, "method": "Learned potentials made this structure. NEP89 quenched the two films, and PET-MAD relaxed them, and then, with every mass set to 25 u, melted the middle of the stack at 5000 K, held it at 3200 K for 4.5 ps, cooled it to 1400 K in 9 ps and then to 100 K, and relaxed it. r²SCAN at 500 eV (PAW, Γ point, dipole correction) then relaxed it for up to 12 steps, towards 0.12 eV/Å. Atoms tagged 0 stayed where the potentials put them, and those tagged 2 moved as one body. The undoped stacks' and crystalline oxides' values were calculated beforehand in the DFT code, with the same PAW files. A threshold shift is the vacuum step of a blank, which is the same stack with a layer of HfO₂, less this stack's.", "check_against_measurements": "This method missed its check: for six elements, differences between mean shifts were 0.32 V off, where 0.25 was allowed and predicting no change gives 0.44. That supports a large change's direction, and not its size. The other quantities are unchecked. No measured shift was compared for Be. No measured shift was compared for Nb.", "limits": "There is no silicon channel, gate metal or fixed charge, and the layer was put at the interface by hand. The potentials have no explicit long-range electrostatics. PET-MAD's energies favour large dipoles more than r²SCAN's do, so it probably exaggerates differences between layers. The slab's free faces can set its gap. The melt's height is fixed by an assumed volume for each oxide, which the added thickness mostly repeats.", "note": "This is one small glass. Its step scatters from glass to glass by 0.6 to 1.2 V, depending on the layer, so only the mean of many is a prediction. A state's shares are as the DFT code divides it among the atoms, and another division would give other shares.", "zero_of_the_shifts": "The blank only adds HfO₂ to HfO₂, which should shift nothing, yet its vacuum step lies 0.26 ± 0.05 V from that of the stack with no layer, for an unknown cause. So the zero of these shifts is unsure by about that much, and those from the blank were mostly more negative than the measured ones. This layer's mean shift is negative from the blank and positive from the stack with no layer, so the calculation doesn't show which way it moves a threshold.", "threshold_shift_of_all_cells_V": {"mean": -0.161, "standard_error": 0.064, "cells": 128, "mean_from_the_stack_with_no_layer": 0.104}, "r2SCAN": {"vacuum_step_hafnia_less_silica_eV": -1.759, "slab_gap_eV": 3.637, "highest_filled_state_shares": {"Si": 0.0, "O": 0.95, "Hf": 0.05, "Be": 0.0, "Nb": 0.0}, "lowest_empty_state_shares": {"Si": 0.01, "O": 0.32, "Hf": 0.04, "Be": 0.0, "Nb": 0.62}, "threshold_shift_V": -0.262, "largest_force_left_eV_per_angstrom": 0.095, "dopants": {"Be": {"effective_coordination_number": 3.29, "oxygen_bond_angstrom": 1.595, "share_of_its_oxygens_on_Si": 0.71, "share_of_its_oxygens_on_Hf": 0.14}, "Nb": {"effective_coordination_number": 4.81, "oxygen_bond_angstrom": 1.929, "share_of_its_oxygens_on_Si": 0.38, "share_of_its_oxygens_on_Hf": 0.52}}, "Si_O_Si_bridges": 41, "oxygens_on_one_Si": 14, "O_O_bonds": 0}, "structure_from_the_learned_potentials": {"cell_angstrom": [10.5, 10.5, 29.0], "elements": "Si O Si O Si O Si Si O O O Si O Si O O O Si O O O O Si O Si O O O O Si O O O O O O Si Si Si Si Si O O O O O Si O O O O O O O O O Si O O O Si Si O O O Si O Si O O Si Si O O Hf Hf O O Hf O Hf O O O O Hf Hf O Hf O Hf O O Hf O O O O O Hf O Hf O O O O Hf O O O O Hf O O Hf O O Hf Hf O O Hf O Hf Hf O Hf O O O Hf O O O Hf O O O O O O Hf Hf O O O O O O O O O O O O Be O O Nb O O Nb Nb O O Nb Nb Be Nb", "tags": "0101000011111101111111011001100100101110100001111000001000010100110100101212211221211221122211122111212111112212111122111222121212212212221212221111111111111111111111111", "positions_angstrom": [[3.743, 9.258, 7.144], [5.277, 3.563, 10.851], [0.996, 9.025, 6.303], [3.481, 1.69, 10.719], [5.669, 6.847, 7.31], [3.729, 0.395, 7.358], [1.188, 6.043, 5.983], [9.689, 3.949, 5.752], [6.508, 7.98, 12.843], [8.68, 6.634, 13.001], [7.648, 2.727, 11.619], [8.615, 0.326, 8.844], [1.48, 8.341, 10.58], [1.592, 4.089, 10.471], [6.398, 7.084, 8.736], [2.34, 7.926, 15.532], [2.173, 4.893, 14.356], [6.406, 3.757, 12.009], [0.301, 4.796, 9.839], [7.939, 7.535, 10.722], [5.922, 3.417, 13.486], [9.418, 1.132, 12.866], [3.985, 4.706, 6.105], [4.698, 0.442, 13.399], [0.149, 0.172, 13.206], [5.349, 4.508, 5.179], [6.988, 3.467, 7.013], [8.846, 0.612, 10.413], [1.473, 0.555, 12.192], [10.188, 5.199, 8.418], [9.614, 4.097, 7.379], [1.033, 2.587, 10.735], [8.946, 6.193, 8.702], [3.477, 3.138, 6.343], [2.158, 4.861, 11.767], [4.702, 2.614, 8.425], [2.211, 3.431, 14.974], [3.383, 8.047, 14.255], [4.15, 2.958, 9.898], [4.295, 1.884, 7.04], [8.194, 1.21, 11.78], [2.595, 9.152, 5.995], [4.532, 5.652, 7.355], [8.241, 4.316, 5.047], [0.747, 9.041, 7.914], [2.911, 3.969, 9.546], [2.318, 5.784, 13.054], [8.377, 9.126, 8.663], [0.824, 0.418, 14.648], [8.18, 1.117, 6.008], [0.695, 7.567, 5.636], [9.844, 1.242, 8.018], [0.072, 10.287, 5.815], [0.232, 5.026, 5.166], [1.713, 0.2, 9.565], [2.716, 5.594, 5.58], [6.854, 4.629, 5.861], [5.634, 1.477, 6.228], [7.288, 1.22, 8.419], [1.176, 6.957, 12.885], [9.772, 1.103, 6.366], [7.361, 6.844, 12.055], [5.046, 8.304, 6.808], [3.22, 8.6, 8.537], [6.79, 5.354, 11.852], [7.974, 7.511, 9.111], [6.85, 6.189, 6.371], [1.777, 9.092, 9.212], [0.929, 5.877, 7.594], [10.278, 2.436, 5.568], [1.916, 1.241, 10.747], [7.044, 1.832, 6.923], [3.155, 0.584, 15.716], [3.054, 3.022, 21.94], [0.749, 1.385, 16.98], [1.805, 6.514, 23.527], [5.908, 4.769, 23.951], [0.786, 3.082, 15.725], [2.311, 2.928, 19.63], [0.659, 4.765, 23.953], [1.806, 3.016, 23.527], [7.206, 2.09, 18.792], [8.303, 3.016, 21.941], [1.735, 1.231, 20.498], [7.144, 4.446, 19.911], [9.717, 8.264, 22.423], [7.055, 3.017, 23.527], [2.531, 2.409, 13.717], [9.057, 3.066, 19.344], [0.661, 8.265, 23.947], [4.468, 8.268, 22.422], [5.582, 10.018, 22.137], [3.306, 6.766, 17.85], [8.343, 7.704, 16.963], [6.888, 8.681, 19.886], [0.66, 1.267, 23.95], [8.302, 6.52, 21.94], [9.338, 1.177, 20.232], [8.073, 5.951, 15.962], [2.986, 10.381, 19.859], [3.102, 4.77, 23.899], [7.154, 6.437, 20.071], [0.331, 6.513, 22.137], [4.327, 3.137, 18.472], [9.311, 1.503, 17.107], [8.168, 3.342, 14.92], [5.374, 8.686, 18.428], [9.761, 8.294, 20.324], [0.333, 3.017, 22.137], [3.052, 10.016, 21.939], [5.431, 6.622, 19.161], [9.718, 4.765, 22.424], [9.77, 4.779, 20.315], [4.484, 1.236, 20.308], [8.594, 9.814, 19.831], [0.911, 9.851, 17.435], [8.352, 1.27, 23.899], [1.804, 10.015, 23.524], [4.322, 1.786, 16.945], [0.558, 2.758, 18.654], [0.291, 7.094, 17.554], [9.718, 1.267, 22.423], [5.91, 1.267, 23.952], [7.054, 6.517, 23.526], [5.711, 3.037, 19.835], [3.102, 8.267, 23.897], [0.146, 6.497, 19.488], [3.102, 1.268, 23.892], [8.369, 9.669, 17.851], [8.349, 4.768, 23.895], [4.468, 4.768, 22.424], [1.771, 7.785, 19.549], [8.353, 8.267, 23.899], [8.302, 10.018, 21.942], [7.418, 0.849, 16.925], [5.582, 3.017, 22.138], [3.053, 6.517, 21.94], [5.911, 8.27, 23.95], [2.607, 1.39, 18.175], [0.329, 10.016, 22.137], [9.124, 4.155, 17.643], [4.47, 1.267, 22.421], [7.056, 10.017, 23.528], [5.581, 6.519, 22.136], [8.565, 6.694, 18.73], [9.399, 8.379, 15.346], [6.434, 7.961, 16.974], [4.14, 8.393, 20.292], [4.768, 8.705, 14.709], [7.073, 0.176, 12.328], [10.438, 5.77, 14.944], [3.403, 9.348, 18.073], [6.117, 2.18, 15.995], [7.176, 10.237, 15.139], [10.479, 9.08, 12.866], [6.625, 3.028, 14.755], [1.868, 5.154, 19.608], [2.63, 9.107, 13.223], [9.204, 4.501, 15.853], [4.346, 4.7, 20.385], [3.406, 3.268, 16.013], [10.041, 7.31, 14.003], [1.868, 8.241, 17.386], [5.632, 0.172, 17.725], [3.629, 6.695, 13.369], [6.171, 9.68, 13.716], [3.431, 6.44, 19.65], [1.383, 8.434, 12.115], [2.907, 0.573, 13.909]]}, "structure_after_r2SCAN": {"cell_angstrom": [10.5, 10.5, 29.0], "elements": "Si O Si O Si O Si Si O O O Si O Si O O O Si O O O O Si O Si O O O O Si O O O O O O Si Si Si Si Si O O O O O Si O O O O O O O O O Si O O O Si Si O O O Si O Si O O Si Si O O Hf Hf O O Hf O Hf O O O O Hf Hf O Hf O Hf O O Hf O O O O O Hf O Hf O O O O Hf O O O O Hf O O Hf O O Hf Hf O O Hf O Hf Hf O Hf O O O Hf O O O Hf O O O O O O Hf Hf O O O O O O O O O O O O Be O O Nb O O Nb Nb O O Nb Nb Be Nb", "tags": "0101000011111101111111011001100100101110100001111000001000010100110100101212211221211221122211122111212111112212111122111222121212212212221212221111111111111111111111111", "positions_angstrom": [[3.743, 9.258, 7.144], [5.296, 3.461, 10.87], [0.996, 9.025, 6.303], [3.464, 1.636, 10.71], [5.669, 6.847, 7.31], [3.729, 0.395, 7.358], [1.188, 6.043, 5.983], [9.689, 3.949, 5.752], [6.59, 7.826, 12.824], [8.798, 6.491, 12.852], [7.709, 2.635, 11.594], [8.621, 0.311, 8.813], [1.494, 8.272, 10.555], [1.577, 4.025, 10.476], [6.398, 7.084, 8.736], [2.474, 7.716, 15.393], [2.487, 4.803, 14.398], [6.471, 3.671, 11.979], [0.316, 4.779, 9.834], [7.954, 7.533, 10.688], [6.032, 3.359, 13.478], [9.451, 0.982, 12.847], [3.985, 4.706, 6.105], [4.809, 0.376, 13.304], [0.188, 0.03, 13.198], [5.349, 4.508, 5.179], [6.988, 3.467, 7.013], [8.918, 0.561, 10.371], [1.498, 0.476, 12.182], [10.188, 5.199, 8.418], [9.614, 4.097, 7.379], [1.001, 2.524, 10.712], [8.946, 6.193, 8.702], [3.477, 3.138, 6.343], [2.147, 4.688, 11.828], [4.702, 2.614, 8.425], [2.305, 3.311, 14.938], [3.494, 7.938, 14.125], [4.151, 2.91, 9.909], [4.295, 1.884, 7.04], [8.256, 1.118, 11.738], [2.595, 9.152, 5.995], [4.532, 5.652, 7.355], [8.241, 4.316, 5.047], [0.747, 9.041, 7.914], [2.912, 3.926, 9.573], [2.455, 5.66, 13.05], [8.367, 9.121, 8.616], [0.859, 0.308, 14.636], [8.18, 1.117, 6.008], [0.695, 7.567, 5.636], [9.844, 1.242, 8.018], [0.072, 10.287, 5.815], [0.232, 5.026, 5.166], [1.69, 0.157, 9.558], [2.716, 5.594, 5.58], [6.854, 4.629, 5.861], [5.634, 1.477, 6.228], [7.288, 1.22, 8.419], [1.324, 6.848, 12.858], [9.772, 1.103, 6.366], [7.448, 6.733, 11.984], [5.046, 8.304, 6.808], [3.22, 8.6, 8.537], [6.857, 5.257, 11.753], [7.978, 7.516, 9.082], [6.85, 6.189, 6.371], [1.773, 9.055, 9.207], [0.929, 5.877, 7.594], [10.278, 2.436, 5.568], [1.897, 1.191, 10.736], [7.044, 1.832, 6.923], [3.208, 0.355, 15.577], [3.237, 2.659, 21.759], [0.959, 1.038, 16.776], [1.989, 6.151, 23.345], [6.092, 4.406, 23.769], [0.824, 2.976, 15.585], [2.498, 2.576, 19.48], [0.842, 4.402, 23.772], [1.989, 2.654, 23.345], [7.402, 1.763, 18.618], [8.487, 2.653, 21.759], [1.904, 0.895, 20.364], [7.318, 4.103, 19.764], [9.9, 7.902, 22.241], [7.239, 2.654, 23.346], [2.621, 2.309, 13.668], [9.279, 2.715, 19.148], [0.844, 7.902, 23.765], [4.651, 7.906, 22.241], [5.766, 9.655, 21.956], [3.42, 6.372, 17.662], [8.451, 7.342, 16.813], [7.069, 8.323, 19.74], [0.844, 0.904, 23.768], [8.486, 6.157, 21.758], [9.528, 0.816, 20.052], [8.329, 5.648, 15.765], [3.11, 10.02, 19.684], [3.285, 4.407, 23.717], [7.308, 6.083, 19.91], [0.515, 6.15, 21.956], [4.515, 2.768, 18.351], [9.529, 1.164, 16.978], [8.314, 2.996, 14.824], [5.592, 8.403, 18.27], [9.954, 7.947, 20.138], [0.517, 2.654, 21.955], [3.235, 9.653, 21.757], [5.609, 6.28, 18.95], [9.902, 4.402, 22.242], [9.961, 4.416, 20.138], [4.659, 0.852, 20.136], [8.782, 9.462, 19.655], [1.068, 9.534, 17.379], [8.536, 0.907, 23.717], [1.988, 9.652, 23.342], [4.464, 1.462, 16.81], [0.77, 2.435, 18.477], [0.517, 6.689, 17.404], [9.902, 0.904, 22.241], [6.093, 0.904, 23.77], [7.237, 6.155, 23.344], [5.91, 2.678, 19.686], [3.286, 7.904, 23.716], [0.339, 6.132, 19.327], [3.285, 0.906, 23.71], [8.45, 9.357, 17.689], [8.533, 4.405, 23.714], [4.651, 4.405, 22.242], [1.954, 7.462, 19.395], [8.536, 7.904, 23.717], [8.485, 9.656, 21.76], [7.6, 0.589, 16.782], [5.765, 2.654, 21.957], [3.236, 6.154, 21.758], [6.094, 7.907, 23.768], [2.792, 1.004, 18.059], [0.513, 9.653, 21.955], [9.29, 3.84, 17.482], [4.653, 0.904, 22.24], [7.239, 9.654, 23.346], [5.765, 6.156, 21.954], [8.72, 6.356, 18.571], [9.618, 8.11, 15.318], [6.548, 7.612, 16.782], [4.33, 8.031, 20.105], [4.844, 8.644, 14.603], [7.117, 0.062, 12.205], [10.587, 5.418, 14.647], [3.599, 8.982, 17.888], [6.229, 1.909, 15.859], [7.372, 10.01, 14.978], [10.56, 8.942, 12.855], [6.753, 2.822, 14.684], [2.062, 4.814, 19.453], [2.722, 9.008, 13.116], [9.438, 4.131, 15.681], [4.55, 4.358, 20.209], [3.379, 2.964, 16.061], [10.156, 7.055, 13.929], [2.028, 7.916, 17.267], [5.799, -0.125, 17.55], [3.773, 6.603, 13.218], [6.282, 9.547, 13.602], [3.634, 6.098, 19.45], [1.443, 8.335, 12.089], [3.032, 0.468, 13.759]]}, "run_times": ["melt and quench of 2 cells with the learned potential PET-MAD, 64 runs (169 atoms): 3,645 to 6,798 s each on 4 vCPUs (AMD EPYC).", "r²SCAN relaxation, 128 runs (169 atoms): 113 to 1,267 s each on 16 vCPUs (AMD EPYC, Intel Xeon).", "HSE06 single point, 4 runs (169 atoms): 490 to 841 s each on 16 vCPUs (AMD EPYC, Intel Xeon)."]}